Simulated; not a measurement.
{"formula": "CrPaCl6", "space_group": "C2/m", "property": "electric field gradients and quadrupole couplings", "method": {"name": "r²SCAN+U+rVV10 (U = 1 eV on Cr)", "program": "dft", "known_error": "In our tests on 74 crystals, none a known magnet or with a U, 83 quadrupole couplings lay typically 10% from the measured ones, but small ones can be far off, and in four salts with nearly degenerate d orbitals Fe's Mössbauer splittings were mostly 1.6 to 3 times too large."}, "notes": ["The gradients are for atoms at rest. Vzz is the tensor's principal value of largest size. A coupling is the size of eQVzz/h, for the isotope's tabulated quadrupole moment Q (Stone, IAEA, INDC(NDS)-0833, 2021). A site's number counts its element's sites in the structure's order.", "Spin–orbit coupling is left out, which can move the gradients at and beside Pa. In our tests it moved some heavy elements' by next to nothing, and Bi's in Bi₂Se₃ by over half.", "The gradients are those of the magnetic state, whose order, uneven filling of the orbitals or slight distortion can give a site a gradient or an asymmetry that the structure's symmetry forbids. Where it makes a site's atoms differ, the largest is given. An NQR line leaves out the hyperfine field of that order, which would split it.", "The remaining notes are on the crystal's structure and ground state.", "Few compounds of Pa have been made, so a missing competing phase is likelier than usual.", "A partly filled 5f shell has several states in r²SCAN, and a calculation can end in one that is up to 0.1 eV per atom above the lowest, with another gap and another ranking of the magnetic orders.", "r²SCAN puts the filled 5f levels of protactinium too high and the empty ones too low, so the real gap may be much wider than r²SCAN's, as it was by 1.5 to 2 eV in our tests of three dioxides.", "With spin–orbit coupling a gap in r²SCAN+U+rVV10 is usually too narrow, so it needn't be nearer the real one than the gap without.", "r²SCAN+U+rVV10 can choose the wrong magnetic order, or give one to a crystal that really has none."], "caution": "Some of these results are doubtful; see the notes after them.", "values": {"sites": {"Cr": {"Vzz_1e21_V_per_m2": -6.87, "asymmetry": 0.03, "isotope": "53Cr", "quadrupole_coupling_size_MHz": 24.9, "highest_NQR_line_MHz": 12.5}, "Pa": {"Vzz_1e21_V_per_m2": null}, "Cl1": {"Vzz_1e21_V_per_m2": 6.65, "asymmetry": 0.06, "Vzz_axis": "along its bonds to Cr and Pa", "isotope": "35Cl", "quadrupole_coupling_size_MHz": 13.1, "highest_NQR_line_MHz": 6.57}, "Cl2": {"Vzz_1e21_V_per_m2": 7.18, "asymmetry": 0.95, "Vzz_axis": "towards a neighbouring Cr", "isotope": "35Cl", "quadrupole_coupling_size_MHz": 14.2, "highest_NQR_line_MHz": 8.08}}}, "structure": {"cell": {"a": 6.523, "b": 10.756, "c": 6.513, "beta": 109.45}, "sites": [["Cr", "2a", 0, 0, 0], ["Pa", "2d", 0, 0.5, 0.5], ["Cl", "4i", 0.2608, 0, 0.7481], ["Cl", "8j", 0.221, 0.16, 0.2295]], "relaxed_in": "r²SCAN+U+rVV10 (U = 1 eV on Cr)", "starting_structure": "a calculated one from the Alexandria database"}, "ground_state": {"method": "r²SCAN+U+rVV10", "program": "dft", "energy_above_hull_meV_per_atom": 41, "magnetic_order": "ferromagnetic", "kind_of_order_is_decided_in_this_method": false}, "notes_on_the_results": {"notes": ["In 10²¹ V/m², Vzz comes out as +29.6 (asymmetry 0.16) at Pa. That isn't given as a value, since the f shell may be partly filled, and this calculation can't be relied on for which of its orbitals are filled.", "By Löwdin's projections, Cl1's p orbital along the axis of Vzz holds 1.72 electrons, and the two across it 1.84 each on average; Cl2's p orbital along the axis of Vzz holds 1.73 electrons, and the two across it 1.82 each on average. These counts move charge from anions to cations, so they compare only between sites with like neighbours, and to about 0.03 electron. In our tests an imbalance of under 0.2 electron followed the gradient poorly.", "Where the asymmetry is near 1, Vzz's sign and axis say little.", "The remaining notes are on the crystal's structure and ground state.", "The ground state's moments on protactinium are the spins alone, without the orbital moments that spin–orbit coupling brings. The real moments on protactinium, and their order, may be quite different, or they may vanish.", "The magnetic order is undecided, since the lowest states are too close to rank with confidence.", "The electrons with a U may settle in several states, and this is the lowest that a search found in this cell."]}, "run_times": {"this_property": ["r²SCAN+U+rVV10 single point with electric field gradients (8 atoms, 192 k-points, spin-polarised): 13 s on 16 vCPUs (AMD EPYC).", "r²SCAN+U+rVV10 single point (8 atoms, 192 k-points, spin-polarised): 18 s on 16 vCPUs (AMD EPYC).", "Together these used 8.3 vCPU-minutes."]}}